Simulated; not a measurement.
{"formula": "Zr3TiN", "space_group": "C2/m", "property": "Bader charges", "method": {"name": "r²SCAN, with Bader's analysis of the density", "program": "our DFT code", "known_error": "In our tests on over 100 crystals, our DFT code's and VASP's mean charges of an element differed by 0.01 e in the median, and by about 0.3 e at most, in perchlorates, where our DFT code's match a calculation with all the electrons."}, "notes": ["Sites are numbered by element in the order of the structure's list, and are given only where an element's atoms differ by 0.05 e or more.", "A Bader charge is not an oxidation state: in a salt it's usually smaller, and in an alloy it also counts how the atoms share the space.", "Our own script averages the atoms' charges, and gives any maximum of the density on a bond between two like atoms of a non-metal or metalloid to those atoms.", "Electrons between the atoms, as in an electride, count as an atom's unless the density has a maximum there.", "The remaining notes are on the crystal's structure and ground state.", "r²SCAN can give a metal moments that are too large, or that the real one lacks, and can choose the wrong order."], "caution": "The crystal's structure or ground state is in some doubt; see the notes after the results.", "values": {"mean_charges_e": {"Zr": 0.47, "Ti": 0.57, "N": -1.97}, "charges_of_unlike_sites_e": {"Zr1": 0.54, "Zr2": 0.43}, "mean_basin_volumes_Å3": {"Zr": 21.2, "Ti": 16.9, "N": 11.8}}, "structure": {"cell": {"a": 7.331, "b": 10.107, "c": 6.07, "beta": 124.83}, "sites": [["Zr", "4i", 0.0729, 0, 0.3114], ["Zr", "8j", 0.2488, 0.2243, 0.7525], ["Ti", "4i", 0.4357, 0, 0.1745], ["N", "4i", 0.2581, 0, 0.7589]], "relaxed_in": "r²SCAN", "starting_structure": "a calculated one from the Alexandria database"}, "ground_state": {"method": "r²SCAN", "program": "our DFT code", "energy_above_hull_meV_per_atom": 76, "magnetic_order": "antiferromagnetic", "kind_of_order_is_decided_in_this_method": false}, "notes_on_the_results": {"notes": ["The remaining notes are on the crystal's structure and ground state.", "The magnetic order is undecided, since the lowest states are too close to rank with confidence."]}, "run_times": {"this_property": ["Our DFT code, r²SCAN single point with Bader charges (20 atoms, 256 k-points, spin-polarised): 2.7 min on 16 vCPUs (AMD EPYC)."]}}